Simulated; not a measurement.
{"formula": "MoO2Br2", "space_group": "Cc", "property": "orbital make-up of the electronic states", "method": {"name": "r²SCAN+rVV10, with Löwdin's projections of the states", "program": "our DFT code", "known_error": "In our tests on 61 crystals, our DFT code and VASP agreed within 0.05 eV on a centre and 1 point on a share nine times in ten, but another choice of orbitals often changes a share by 10 to 60% of itself, and typically moves a centre by 0.1 eV, or by 0.3 for an early metal's d and 0.7 for a metal's p."}, "notes": ["Our DFT code projects the states on free atoms' orbitals, made orthogonal by Löwdin's method, and our own script averages over energy, so counts and shares are approximate.", "A shell's centre is the mean energy of the middle 80% of its filled states, over all its element's atoms, and its marks are the means around their 10% and 90% points. Its count includes its share of the bonds, so a formally empty shell has one too.", "What a shell has below the lowest energy that is counted, as in the 2s bands of N, O and F, is left out, so its count can be short.", "Energies are from the valence-band top, and states are counted down to −12 eV. A shell may have gaps between its marks, so its centre is a mean and needn't be a level. Weight in a distant band can pull a mark far out, and the centre too.", "The shares of the highest filled and the lowest empty state are means over any states that are degenerate with them. Those within 0.3 eV can differ, since a flatter band nearby can outweigh that state.", "The rest of the states lies in shells that aren't named, such as most elements' outer s, or in no orbital, as between the atoms. Most metals' empty p shells aren't projected on, so their neighbours' counts and shares take in part of that weight.", "These states are calculated without spin–orbit coupling, which would split Br 4p.", "The remaining notes are on the crystal's structure and ground state.", "The gap in r²SCAN+rVV10 is typically 20 to 30% too narrow, by our tests."], "structure": {"cell": {"a": 15.43, "b": 3.91, "c": 7.65, "beta": 104.21}, "sites": [["Mo", "4a", 0, 0.0686, 0], ["O", "4a", 0, 0.0111, 0.7742], ["O", "4a", 0, 0.4927, 0.5197], ["Br", "4a", 0.1611, 0.0198, 0.6227], ["Br", "4a", 0.3389, 0.4805, 0.9632]], "relaxed_in": "r²SCAN+rVV10", "starting_structure": "a calculated one from the Materials Project"}, "values": {"filled_shells": {"Mo 4d": {"electrons_per_atom": 3.6, "centre_eV": -4.47, "lower_mark_eV": -6.6, "upper_mark_eV": -1.8}, "O 2p": {"electrons_per_atom": 4.6, "centre_eV": -3.97, "lower_mark_eV": -6.3, "upper_mark_eV": -1.6}, "Br 4p": {"electrons_per_atom": 5.2, "centre_eV": -1.3, "lower_mark_eV": -3.5, "upper_mark_eV": -0.4}}, "shares_within_0.3_eV_of_the_valence_band_top_percent": {"Br 4p": 95, "O 2p": 3, "Mo 4d": 2, "the rest": 1}, "shares_within_0.3_eV_of_the_conduction_band_bottom_percent": {"Mo 4d": 53, "Br 4p": 30, "O 2p": 15, "the rest": 2}, "shares_of_the_highest_filled_state_percent": {"Br 4p": 95, "O 2p": 2, "Mo 4d": 2, "the rest": 1}, "shares_of_the_lowest_empty_state_percent": {"Mo 4d": 69, "O 2p": 25, "Br 4p": 3, "the rest": 3}}, "ground_state": {"method": "r²SCAN+rVV10", "program": "our DFT code", "energy_above_hull_meV_per_atom": 0, "magnetic_order": "none"}, "run_times": {"this_property": ["Our DFT code, r²SCAN+rVV10 single point with density of states (10 atoms, 196 k-points, 1,800-point k-mesh for the density of states): 61 s on 16 vCPUs (AMD EPYC)."]}}